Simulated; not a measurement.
{"formula": "YAtCl2", "space_group": "C2/m", "property": "refractive index and optical absorption", "method": {"name": "r²SCAN with spin–orbit coupling, by independent particles, with the shift that would give HSE06's gap without the coupling, and without excitons, local fields or phonons", "program": "dft", "known_error": "In our tests it missed 15 measured gaps of compounds of Tl, Pb or Bi by 0.4 eV on average, mostly too low, and eight refractive indices were 4% too high."}, "notes": ["Each transition is smeared by 0.1 eV, which limits how well an onset is placed.", "Local fields would lower the index and the absorption most for light polarised perpendicular to its layers. In our tests on four layered semiconductors, that index less the one within the layers was 0.2 to 0.6 too high, so a large birefringence may be half the real one, and a small one many times too small or of the wrong sign.", "The onsets rest on HSE06's gap, which is too narrow in such halides, and leave out excitons, which lower a real edge and so take back part of that error. In our tests on five, that gap lay from 1.5 eV under the measured edge of absorption to 0.3 above it.", "The remaining notes are on the crystal's structure and ground state.", "Nearly all the compounds of At from which the hull is built are copies of like elements' compounds, so a missing competing phase is likelier than usual.", "Spin–orbit coupling, left out unless a result names it, is strong in At. In our r²SCAN tests it raised four astatides' formation energies by 0.2 eV per At atom, lowered KAtF₄'s by as much, and narrowed the astatides' gaps by up to 0.9 eV.", "The gap of a halide in r²SCAN+rVV10 is typically 25 to 35% too narrow, by our tests.", "With spin–orbit coupling a gap in r²SCAN+rVV10 is usually too narrow, so it needn't be nearer the real one than the gap without."], "structure": {"cell": {"a": 6.725, "b": 13.084, "c": 6.483, "beta": 99.42}, "sites": [["Y", "4g", 0, 0.1689, 0], ["At", "4i", 0.2277, 0, 0.2833], ["Cl", "8j", 0.2157, 0.3091, 0.2328]], "relaxed_in": "r²SCAN+rVV10", "starting_structure": "a guess, made by putting other elements into another crystal's structure, with its cell estimated from like compounds, by learned potentials and a fit to DFT's volumes"}, "values": {"refractive_index_at_long_wavelengths": 1.94, "electronic_permittivity": 3.78, "refractive_index_at_589_nm": 2.02, "refractive_index_at_589_nm_by_polarisation": {"at 40° from a": 1.89, "at 49° from c": 2.07, "along b": 2.08}, "birefringence_at_long_wavelengths": 0.15, "birefringence_at_589_nm": 0.191, "abbe_number": 16, "onset_of_direct_absorption_at_1_per_μm_eV": 3.48, "onset_above_band_gap_eV": 0.18, "onset_of_direct_absorption_at_10_per_μm_eV": 3.79, "direct_absorption_at_589_nm_per_μm": 0, "efficiency_of_an_ideal_solar_cell_0.5_μm_thick_by_direct_absorption_percent": 1.2}, "ground_state": {"method": "r²SCAN+rVV10", "program": "dft", "energy_above_hull_meV_per_atom": 25, "magnetic_order": "none"}, "notes_on_the_results": {"notes": ["Every transition is moved up by 0.59 eV, which without the coupling would make the least direct gap 4.10 eV, as in HSE06. The coupling narrows r²SCAN's least direct gap by 0.63 eV, to 2.88 eV, which the shift makes 3.47 eV. It narrows r²SCAN's band gap by 0.55 eV, and the same change turns the 3.85 eV in HSE06 into 3.30 eV.", "Some polarisation reaches 1 per μm at 3.47 eV, and at 3.71 eV all of them do, a spread of 0.23 eV. The first polarisation lies at 48° from c and the last at 35° from a, 86° apart.", "Up to 10 eV, the mean ε₂, smoothed by 0.1 eV, has peaks of 2.6 at 4.4 eV, 5.1 at 6.5 eV and 4.6 at 8.7 eV.", "Without the coupling, by the same functional and shift, absorption would reach 1 per μm at 4.10 eV, which is 0.25 eV above its band gap of 3.85 eV; the index at 589 nm would be 1.99; the Abbe number would be 20.5; a film's efficiency would be 0.0%."]}, "run_times": {"this_property": ["r²SCAN single point, 2 runs (8 atoms): 4 s (36 k-points) and 9 s (135 k-points) on 4 vCPUs (AMD EPYC).", "r²SCAN single point with band energies, 3 runs (8 atoms, 36 k-points): from 5 s (bands at 10 k-points) to 13 s (bands at 66 k-points) on 4 vCPUs (AMD EPYC), summing to 24 s.", "HSE06 single point with band energies (8 atoms, 3×3×3 k-mesh, bands at 7 k-points): 30 s on 16 vCPUs (Intel Xeon).", "r²SCAN+SOC single point with band energies (8 atoms, 36 k-points, with a search for the band edges over many further k-points): 2.6 min on 16 vCPUs (Intel Xeon).", "r²SCAN+SOC single point with independent-particle optics (8 atoms, 45 k-points, 1,215-point k-mesh for the optics, 118 empty bands): 45 min on 16 vCPUs (Intel Xeon).", "r²SCAN single point with independent-particle optics (8 atoms, 45 k-points, 1,215-point k-mesh for the optics, 59 empty bands): 58 s on 16 vCPUs (AMD EPYC).", "r²SCAN single point with independent-particle optics (8 atoms, 80 k-points, 59 empty bands, k·p interpolation between the k-points): 4.6 min on 4 vCPUs (AMD EPYC).", "Together these used 13 vCPU-hours."]}}